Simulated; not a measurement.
{"series": "the reactions of one bond (at Si188–N274, one of the stack's own Si–N bonds) in a stack of Si₃N₄ on the polar faces of GaN, by the reagent", "what_changes": "the reagent", "about": "These values are gathered from the members' own records, and the series may have further members that aren't given here. A pair of members is compared in the methods that have both. The methods disagree on it if two put it in opposite orders, each by more than any stated margin, and it's otherwise too close to tell if one is within that margin. Signs are counted likewise. A percentage is null where the mean size is within the margin. Agreement between methods doesn't show that they're right.", "quantities": [{"quantity": "the barrier from the start, in eV", "methods_and_checks": ["Plane-wave PAW DFT, with waves that fade out about a cutoff of 510 eV and end at 561, the one k-point (¼, ¼, ¼) and 0.01 eV of Gaussian smearing. A learned potential proposed each route, and r²SCAN and HSE06 each relaxed its ends and its elastic band, unless a member's note says otherwise. The other hybrids are single points on HSE06's path, and the other functionals on r²SCAN's. Each member has its own lowest route, so the partner atoms can differ, as well as what the series changes. A route has a start and an end. Each is this route's own local minimum, with the reactants or the products side by side, and their lowest form can lie well under it. Against 10 measured activation energies of H₂'s reaction with dangling bonds and of the H's loss, with zero-point terms, HSE06 was 0.35 eV off on average (16% of their size). That missed our marks, but beat predicting no change between like cases. The others' mean misses were: HISS 0.36 eV (17%), r²SCAN 0.39 eV (18%). At the Si and Ge of a channel, its barriers counted from H₂ in the gas were on average 0.33 eV too low (21%), and its energies to free an H atom 0.48 eV too high (18%). Some of the measured barriers count from H₂ dissolved in the oxide, which could move that first error by 0.1 eV (6%) either way. Those are all in Si, SiGe, SiC or SiO₂, and no other material's, passivant's or step's energy was checked."], "members": [{"member": "HF", "note": "The step is Si–N + HF → Si–F + H–N. In HSE06 and r²SCAN the step between the relaxed ends differs from its name, as Si221–N274 also forms. In HSE06 and r²SCAN an atom over 5 Å away moves by over 0.4 Å between the ends, so the energies may include a change in the stack itself.", "HSE06": 2.87, "HISS": 2.84, "r²SCAN": 2.92, "r²SCAN+rVV10": 2.93, "RPBE": 3.13}, {"member": "H₂", "note": "The step is Si–N + H₂ → Si–H + H–N. In HSE06 and r²SCAN the step between the relaxed ends differs from its name, as Si221–N274 also forms.", "HSE06": 2.35, "HISS": 2.35, "r²SCAN": 2.38, "r²SCAN+rVV10": 2.42, "RPBE": 2.54}, {"member": "H₂O", "note": "The step is Si–N + H₂O → Si–OH + H–N. In HSE06 and r²SCAN the step between the relaxed ends differs from its name, as Si192–O293 also forms and Si221–N274 also forms. In HSE06 and r²SCAN the program warned that an end may lie above its minimum, which would make the barrier from it too low. In HSE06 and r²SCAN an atom over 5 Å away moves by over 0.4 Å between the ends, so the energies may include a change in the stack itself. In HSE06 the top still has the start's bonds unstretched. They change between other images, where a top of their own wasn't climbed, and could be higher. In HSE06 the path passes a well of at least 0.84 eV, so it is more than one step, and only one of its tops was climbed. In HSE06 the path dips at least 0.84 eV under its end on that side of the top, so the barrier from that dip is higher. In r²SCAN the path passes a well of at least 1.27 eV, so it is more than one step, and only one of its tops was climbed. In r²SCAN the path dips at least 1.27 eV under its end on that side of the top, so the barrier from that dip is higher.", "HSE06": 1.58, "HISS": 1.61, "r²SCAN": 1.65, "r²SCAN+rVV10": 1.66, "RPBE": 1.69}], "agreement": {"margin": 0.05, "all methods": {"on_each_member's_sign": {"agree": 3, "disagree": 0}, "on_each_pair's_order": {"agree": 3, "disagree": 0}}, "HISS against HSE06": {"on_each_member's_sign": {"agree": 3, "disagree": 0}, "on_each_pair's_order": {"agree": 3, "disagree": 0}, "mean_difference": 0.0, "mean_absolute_difference_as_percent_of_the_mean_size": 0.9, "mean_absolute_difference_in_changes_between_members_as_percent_of_their_mean_size": 4.7}, "r²SCAN against HSE06": {"on_each_member's_sign": {"agree": 3, "disagree": 0}, "on_each_pair's_order": {"agree": 3, "disagree": 0}, "mean_difference": 0.05, "mean_absolute_difference_as_percent_of_the_mean_size": 2.2, "mean_absolute_difference_in_changes_between_members_as_percent_of_their_mean_size": 3.1}, "r²SCAN+rVV10 against HSE06": {"on_each_member's_sign": {"agree": 3, "disagree": 0}, "on_each_pair's_order": {"agree": 3, "disagree": 0}, "mean_difference": 0.07, "mean_absolute_difference_as_percent_of_the_mean_size": 3.1, "mean_absolute_difference_in_changes_between_members_as_percent_of_their_mean_size": 1.6}, "RPBE against HSE06": {"on_each_member's_sign": {"agree": 3, "disagree": 0}, "on_each_pair's_order": {"agree": 3, "disagree": 0}, "mean_difference": 0.187, "mean_absolute_difference_as_percent_of_the_mean_size": 8.2, "mean_absolute_difference_in_changes_between_members_as_percent_of_their_mean_size": 11.6}}}, {"quantity": "the reverse barrier, in eV", "methods_and_checks": ["Plane-wave PAW DFT, with waves that fade out about a cutoff of 510 eV and end at 561, the one k-point (¼, ¼, ¼) and 0.01 eV of Gaussian smearing. A learned potential proposed each route, and r²SCAN and HSE06 each relaxed its ends and its elastic band, unless a member's note says otherwise. The other hybrids are single points on HSE06's path, and the other functionals on r²SCAN's. Each member has its own lowest route, so the partner atoms can differ, as well as what the series changes. A route has a start and an end. Each is this route's own local minimum, with the reactants or the products side by side, and their lowest form can lie well under it. Against 10 measured activation energies of H₂'s reaction with dangling bonds and of the H's loss, with zero-point terms, HSE06 was 0.35 eV off on average (16% of their size). That missed our marks, but beat predicting no change between like cases. The others' mean misses were: HISS 0.36 eV (17%), r²SCAN 0.39 eV (18%). At the Si and Ge of a channel, its barriers counted from H₂ in the gas were on average 0.33 eV too low (21%), and its energies to free an H atom 0.48 eV too high (18%). Some of the measured barriers count from H₂ dissolved in the oxide, which could move that first error by 0.1 eV (6%) either way. Those are all in Si, SiGe, SiC or SiO₂, and no other material's, passivant's or step's energy was checked."], "members": [{"member": "HF", "note": "The step is Si–N + HF → Si–F + H–N. In HSE06 and r²SCAN the step between the relaxed ends differs from its name, as Si221–N274 also forms. In HSE06 and r²SCAN an atom over 5 Å away moves by over 0.4 Å between the ends, so the energies may include a change in the stack itself.", "HSE06": 3.24, "HISS": 3.47, "r²SCAN": 3.24, "r²SCAN+rVV10": 3.2, "RPBE": 2.86}, {"member": "H₂", "note": "The step is Si–N + H₂ → Si–H + H–N. In HSE06 and r²SCAN the step between the relaxed ends differs from its name, as Si221–N274 also forms.", "HSE06": 2.36, "HISS": 2.49, "r²SCAN": 2.24, "r²SCAN+rVV10": 2.22, "RPBE": 2.12}, {"member": "H₂O", "note": "The step is Si–N + H₂O → Si–OH + H–N. In HSE06 and r²SCAN the step between the relaxed ends differs from its name, as Si192–O293 also forms and Si221–N274 also forms. In HSE06 and r²SCAN the program warned that an end may lie above its minimum, which would make the barrier from it too low. In HSE06 and r²SCAN an atom over 5 Å away moves by over 0.4 Å between the ends, so the energies may include a change in the stack itself. In HSE06 the top still has the start's bonds unstretched. They change between other images, where a top of their own wasn't climbed, and could be higher. In HSE06 the path passes a well of at least 0.84 eV, so it is more than one step, and only one of its tops was climbed. In HSE06 the path dips at least 0.84 eV under its end on that side of the top, so the barrier from that dip is higher. In r²SCAN the path passes a well of at least 1.27 eV, so it is more than one step, and only one of its tops was climbed. In r²SCAN the path dips at least 1.27 eV under its end on that side of the top, so the barrier from that dip is higher.", "HSE06": 1.77, "HISS": 1.98, "r²SCAN": 1.73, "r²SCAN+rVV10": 1.71, "RPBE": 1.33}], "agreement": {"margin": 0.05, "all methods": {"on_each_member's_sign": {"agree": 3, "disagree": 0}, "on_each_pair's_order": {"agree": 3, "disagree": 0}}, "HISS against HSE06": {"on_each_member's_sign": {"agree": 3, "disagree": 0}, "on_each_pair's_order": {"agree": 3, "disagree": 0}, "mean_difference": 0.19, "mean_absolute_difference_as_percent_of_the_mean_size": 7.7, "mean_absolute_difference_in_changes_between_members_as_percent_of_their_mean_size": 6.8}, "r²SCAN against HSE06": {"on_each_member's_sign": {"agree": 3, "disagree": 0}, "on_each_pair's_order": {"agree": 3, "disagree": 0}, "mean_difference": -0.0533, "mean_absolute_difference_as_percent_of_the_mean_size": 2.2, "mean_absolute_difference_in_changes_between_members_as_percent_of_their_mean_size": 8.2}, "r²SCAN+rVV10 against HSE06": {"on_each_member's_sign": {"agree": 3, "disagree": 0}, "on_each_pair's_order": {"agree": 3, "disagree": 0}, "mean_difference": -0.08, "mean_absolute_difference_as_percent_of_the_mean_size": 3.3, "mean_absolute_difference_in_changes_between_members_as_percent_of_their_mean_size": 6.8}, "RPBE against HSE06": {"on_each_member's_sign": {"agree": 3, "disagree": 0}, "on_each_pair's_order": {"agree": 3, "disagree": 0}, "mean_difference": -0.353, "mean_absolute_difference_as_percent_of_the_mean_size": 14.4, "mean_absolute_difference_in_changes_between_members_as_percent_of_their_mean_size": 13.6}}}, {"quantity": "the reaction energy, in eV", "methods_and_checks": ["Plane-wave PAW DFT, with waves that fade out about a cutoff of 510 eV and end at 561, the one k-point (¼, ¼, ¼) and 0.01 eV of Gaussian smearing. A learned potential proposed each route, and r²SCAN and HSE06 each relaxed its ends and its elastic band, unless a member's note says otherwise. The other hybrids are single points on HSE06's path, and the other functionals on r²SCAN's. Each member has its own lowest route, so the partner atoms can differ, as well as what the series changes. A route has a start and an end. Each is this route's own local minimum, with the reactants or the products side by side, and their lowest form can lie well under it. Against 10 measured activation energies of H₂'s reaction with dangling bonds and of the H's loss, with zero-point terms, HSE06 was 0.35 eV off on average (16% of their size). That missed our marks, but beat predicting no change between like cases. The others' mean misses were: HISS 0.36 eV (17%), r²SCAN 0.39 eV (18%). At the Si and Ge of a channel, its barriers counted from H₂ in the gas were on average 0.33 eV too low (21%), and its energies to free an H atom 0.48 eV too high (18%). Some of the measured barriers count from H₂ dissolved in the oxide, which could move that first error by 0.1 eV (6%) either way. Those are all in Si, SiGe, SiC or SiO₂, and no other material's, passivant's or step's energy was checked."], "members": [{"member": "HF", "note": "The step is Si–N + HF → Si–F + H–N. In HSE06 and r²SCAN the step between the relaxed ends differs from its name, as Si221–N274 also forms. In HSE06 and r²SCAN an atom over 5 Å away moves by over 0.4 Å between the ends, so the energies may include a change in the stack itself.", "HSE06": -0.38, "HISS": -0.63, "r²SCAN": -0.32, "r²SCAN+rVV10": -0.27, "RPBE": 0.27}, {"member": "H₂", "note": "The step is Si–N + H₂ → Si–H + H–N. In HSE06 and r²SCAN the step between the relaxed ends differs from its name, as Si221–N274 also forms.", "HSE06": -0.01, "HISS": -0.14, "r²SCAN": 0.14, "r²SCAN+rVV10": 0.19, "RPBE": 0.42}, {"member": "H₂O", "note": "The step is Si–N + H₂O → Si–OH + H–N. In HSE06 and r²SCAN the step between the relaxed ends differs from its name, as Si192–O293 also forms and Si221–N274 also forms. In HSE06 and r²SCAN the program warned that an end may lie above its minimum, which would make the barrier from it too low. In HSE06 and r²SCAN an atom over 5 Å away moves by over 0.4 Å between the ends, so the energies may include a change in the stack itself. In HSE06 the top still has the start's bonds unstretched. They change between other images, where a top of their own wasn't climbed, and could be higher. In HSE06 the path passes a well of at least 0.84 eV, so it is more than one step, and only one of its tops was climbed. In HSE06 the path dips at least 0.84 eV under its end on that side of the top, so the barrier from that dip is higher. In r²SCAN the path passes a well of at least 1.27 eV, so it is more than one step, and only one of its tops was climbed. In r²SCAN the path dips at least 1.27 eV under its end on that side of the top, so the barrier from that dip is higher.", "HSE06": -0.18, "HISS": -0.37, "r²SCAN": -0.08, "r²SCAN+rVV10": -0.04, "RPBE": 0.37}], "agreement": {"margin": 0.05, "all methods": {"on_each_member's_sign": {"agree": 0, "disagree": 3}, "on_each_pair's_order": {"agree": 2, "disagree": 0, "too_close_to_tell": 1}}, "HISS against HSE06": {"on_each_member's_sign": {"agree": 2, "disagree": 0, "too_close_to_tell": 1}, "on_each_pair's_order": {"agree": 3, "disagree": 0}, "mean_difference": -0.19, "mean_absolute_difference_as_percent_of_the_mean_size": 100.0, "mean_absolute_difference_in_changes_between_members_as_percent_of_their_mean_size": 32.4}, "r²SCAN against HSE06": {"on_each_member's_sign": {"agree": 2, "disagree": 0, "too_close_to_tell": 1}, "on_each_pair's_order": {"agree": 3, "disagree": 0}, "mean_difference": 0.103, "mean_absolute_difference_as_percent_of_the_mean_size": 54.4, "mean_absolute_difference_in_changes_between_members_as_percent_of_their_mean_size": 24.3}, "r²SCAN+rVV10 against HSE06": {"on_each_member's_sign": {"agree": 1, "disagree": 0, "too_close_to_tell": 2}, "on_each_pair's_order": {"agree": 3, "disagree": 0}, "mean_difference": 0.15, "mean_absolute_difference_as_percent_of_the_mean_size": 78.9, "mean_absolute_difference_in_changes_between_members_as_percent_of_their_mean_size": 24.3}, "RPBE against HSE06": {"on_each_member's_sign": {"agree": 0, "disagree": 2, "too_close_to_tell": 1}, "on_each_pair's_order": {"agree": 2, "disagree": 0, "too_close_to_tell": 1}, "mean_difference": 0.543, "mean_absolute_difference_as_percent_of_the_mean_size": 286.0, "mean_absolute_difference_in_changes_between_members_as_percent_of_their_mean_size": 59.5}}}, {"quantity": "the top's height over the separated reactants, with the site neutral, any molecule in the gas and any carrier at the band edge of GaN, in eV", "methods_and_checks": ["Plane-wave PAW DFT, with waves that fade out about a cutoff of 510 eV and end at 561, the one k-point (¼, ¼, ¼) and 0.01 eV of Gaussian smearing. A learned potential proposed each route, and r²SCAN and HSE06 each relaxed its ends and its elastic band, unless a member's note says otherwise. The other hybrids are single points on HSE06's path, and the other functionals on r²SCAN's. Each member has its own lowest route, so the partner atoms can differ, as well as what the series changes. A route has a start and an end. Each is this route's own local minimum, with the reactants or the products side by side, and their lowest form can lie well under it. Against 10 measured activation energies of H₂'s reaction with dangling bonds and of the H's loss, with zero-point terms, HSE06 was 0.35 eV off on average (16% of their size). That missed our marks, but beat predicting no change between like cases. The others' mean misses were: HISS 0.36 eV (17%), r²SCAN 0.39 eV (18%). At the Si and Ge of a channel, its barriers counted from H₂ in the gas were on average 0.33 eV too low (21%), and its energies to free an H atom 0.48 eV too high (18%). Some of the measured barriers count from H₂ dissolved in the oxide, which could move that first error by 0.1 eV (6%) either way. Those are all in Si, SiGe, SiC or SiO₂, and no other material's, passivant's or step's energy was checked."], "members": [{"member": "HF", "note": "The step is Si–N + HF → Si–F + H–N. In HSE06 and r²SCAN the step between the relaxed ends differs from its name, as Si221–N274 also forms. In HSE06 and r²SCAN an atom over 5 Å away moves by over 0.4 Å between the ends, so the energies may include a change in the stack itself.", "HSE06": 2.55, "HISS": 2.46, "r²SCAN": 2.38, "r²SCAN+rVV10": 2.19, "RPBE": 3.2}, {"member": "H₂", "note": "The step is Si–N + H₂ → Si–H + H–N. In HSE06 and r²SCAN the step between the relaxed ends differs from its name, as Si221–N274 also forms.", "HSE06": 2.55, "HISS": 2.49, "r²SCAN": 2.52, "r²SCAN+rVV10": 2.42, "RPBE": 3.05}, {"member": "H₂O", "note": "The step is Si–N + H₂O → Si–OH + H–N. In HSE06 and r²SCAN the step between the relaxed ends differs from its name, as Si192–O293 also forms and Si221–N274 also forms. In HSE06 and r²SCAN the program warned that an end may lie above its minimum, which would make the barrier from it too low. In HSE06 and r²SCAN an atom over 5 Å away moves by over 0.4 Å between the ends, so the energies may include a change in the stack itself. In HSE06 the top still has the start's bonds unstretched. They change between other images, where a top of their own wasn't climbed, and could be higher. In HSE06 the path passes a well of at least 0.84 eV, so it is more than one step, and only one of its tops was climbed. In HSE06 the path dips at least 0.84 eV under its end on that side of the top, so the barrier from that dip is higher. In r²SCAN the path passes a well of at least 1.27 eV, so it is more than one step, and only one of its tops was climbed. In r²SCAN the path dips at least 1.27 eV under its end on that side of the top, so the barrier from that dip is higher.", "HSE06": 1.64, "HISS": 1.54, "r²SCAN": 1.47, "r²SCAN+rVV10": 1.21, "RPBE": 2.35}], "agreement": {"margin": 0.05, "all methods": {"on_each_member's_sign": {"agree": 3, "disagree": 0}, "on_each_pair's_order": {"agree": 2, "disagree": 1}}, "HISS against HSE06": {"on_each_member's_sign": {"agree": 3, "disagree": 0}, "on_each_pair's_order": {"agree": 2, "disagree": 0, "too_close_to_tell": 1}, "mean_difference": -0.0833, "mean_absolute_difference_as_percent_of_the_mean_size": 3.7, "mean_absolute_difference_in_changes_between_members_as_percent_of_their_mean_size": 4.4}, "r²SCAN against HSE06": {"on_each_member's_sign": {"agree": 3, "disagree": 0}, "on_each_pair's_order": {"agree": 2, "disagree": 0, "too_close_to_tell": 1}, "mean_difference": -0.123, "mean_absolute_difference_as_percent_of_the_mean_size": 5.5, "mean_absolute_difference_in_changes_between_members_as_percent_of_their_mean_size": 15.4}, "r²SCAN+rVV10 against HSE06": {"on_each_member's_sign": {"agree": 3, "disagree": 0}, "on_each_pair's_order": {"agree": 2, "disagree": 0, "too_close_to_tell": 1}, "mean_difference": -0.307, "mean_absolute_difference_as_percent_of_the_mean_size": 13.6, "mean_absolute_difference_in_changes_between_members_as_percent_of_their_mean_size": 33.0}, "RPBE against HSE06": {"on_each_member's_sign": {"agree": 3, "disagree": 0}, "on_each_pair's_order": {"agree": 2, "disagree": 0, "too_close_to_tell": 1}, "mean_difference": 0.62, "mean_absolute_difference_as_percent_of_the_mean_size": 27.6, "mean_absolute_difference_in_changes_between_members_as_percent_of_their_mean_size": 23.1}}}]}